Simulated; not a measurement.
{"title": "Os dissolved in Ru", "series": ["Guests in Ru, on the host's site", "Os in elemental metals, on the host's site"], "method": "Plane-wave PAW DFT in our DFT code, in a neutral periodic cell of the ideal crystal, of fixed size, at 0 K, with no zero-point energy or spin–orbit coupling. The learned potential PET-OMat-S 1.0 proposed starting structures, and gives none of the values. r²SCAN relaxed them with quicker settings: a 3×3×2 k-mesh, a smearing of 0.2 eV, coarser grids, larger cores for a host's late metals, and plane waves that fade out around 390 eV. r²SCAN's energies are single points at those structures, on a 6×6×5 mesh (interpolated from a coarser one) with that cutoff at 570 eV and a search for lower electronic and magnetic states, and are extrapolated from a smearing of 0.1 eV to none. PBEsol, RPBE and optB86b-vdW gave single points on the coarse mesh, with spin only where r²SCAN has moments and with those structures stretched to each one's own lattice, and take r²SCAN's correction for the mesh.", "definitions": "A solution energy is that of putting one guest atom in the crystal, and is positive where that costs energy. The guest comes from hexagonal close-packed Os. A removed host atom joins the host. A relaxation volume is by how much the defect would swell the crystal at a fixed shape (which the bulk modulus also assumes), from the cell's pressure. The strain energy is roughly what that swelling would take off the solution energy, and hasn't been taken off. A route's highest saddle includes the making of any vacancy, and so is its activation energy in equilibrium, along its easiest direction. Routes and sites that aren't listed aren't compared, and may be lower.", "known_errors": "These solution energies haven't been checked against measurements. In metals, solutes' activation energies by vacancies were on average 6% off the measured ones, and their differences 74%. That misses our mark for the differences. In tests, a final mesh 1.6 times as dense moved 9 solution energies by 0.03 eV on average (0.9% of their size, and 0.06 eV at most). Cells of twice the size moved 15 solution energies by 0.05 eV on average (1.4% of their size, and 0.19 eV at most). VASP in our DFT code's place moved 9 solution energies by 0.01 eV on average (0.3% of their size, and 0.03 eV at most).", "host": {"name": "Ru", "structure": "hexagonal close-packed", "space_group": "P6_3/mmc (194)", "r²SCAN lattice constants, Å": [2.704, 2.704, 4.263], "r²SCAN bulk modulus, GPa": 338, "supercell": "96 sites, at least 10.82 Å from their images"}, "sites": {"on the Ru site": {"solution energy, eV": {"r²SCAN": -0.03, "PBEsol": -0.03, "RPBE": -0.03, "optB86b-vdW": -0.03}, "agreement": "r²SCAN, PBEsol, RPBE and optB86b-vdW put it from -0.03 to -0.03 eV.", "in r²SCAN": {"guest's nearest atoms' distances, Å": {"Ru": [2.64, 2.64, 2.64, 2.64, 2.64, 2.64, 2.7, 2.7, 2.7, 2.7, 2.71, 2.71]}, "guest's Bader charge, e": -0.12, "guest's Bader volume, Å³": 14.7, "guest's moment, μB": 0.0, "relaxation volume, Å³": 0.5, "those distances in the perfect crystal, Å": {"Ru": [2.64, 2.64, 2.64, 2.64, 2.64, 2.64, 2.7, 2.7, 2.7, 2.7, 2.7, 2.7]}, "guest's distance from the site, Å": 0.0, "largest move of a host atom, Å": 0.01, "strain energy of the fixed cell, eV": 0.0, "atoms around the guest (x y z from it, Å)": "Ru -1.35 -0.78 -2.13; Ru 1.35 -0.78 -2.13; Ru 0.00 1.56 -2.13; Ru 1.35 -0.78 2.13; Ru 0.00 1.56 2.13; Ru -1.35 -0.78 2.13; Ru 1.35 -2.34 0.00; Ru -2.70 0.00 0.00; Ru -1.35 -2.34 0.00; Ru -1.35 2.34 0.00; Ru 2.71 0.00 0.00; Ru 1.36 2.34 0.00"}}}, "compared": {"each route's highest saddle over the guest on its lowest site, eV": {"by vacancies": {"r²SCAN": 5.49, "PBEsol": 5.78, "RPBE": 5.11, "optB86b-vdW": 5.51}}}, "run_times": ["r²SCAN relaxation of the perfect supercell, in our DFT code (96 atoms): 94 s on 16 vCPUs (AMD EPYC).", "r²SCAN single points at the full cutoff, on the fine mesh with a search for lower electronic states, and on the coarse mesh, in our DFT code (96 atoms): 2,390 s on 16 vCPUs (Intel Xeon).", "single points in PBEsol, RPBE, optB86b-vdW, in our DFT code (96 atoms): 419 s on 8 vCPUs (Intel Xeon).", "relaxations of a reference crystal or molecule in each functional, in our DFT code, 4 runs (2 atoms): 12 to 20 s each on 8 vCPUs (AMD EPYC).", "a search for single sites' forms with the learned potential PET-OMat-S 1.0, which only proposes structures (96 atoms): 58 s on 4 vCPUs (AMD EPYC).", "r²SCAN relaxations of one site, in our DFT code (96 atoms): 365 s on 8 vCPUs (Intel Xeon 6975P-C).", "r²SCAN single points at the full cutoff, on the fine mesh with a search for lower electronic states, and on the coarse mesh, in our DFT code (96 atoms): 76 s on one H100.", "single points in PBEsol, RPBE, optB86b-vdW, in our DFT code (96 atoms): 13 s on one H100."]}